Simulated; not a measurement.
{"formula": "LiC5H3O4N2·H2O", "space_group": "P1", "property": "orbital make-up of the electronic states", "method": {"name": "r²SCAN+rVV10, with Löwdin's projections of the states", "program": "our DFT code", "known_error": "In our tests on 61 crystals, our DFT code and VASP agreed within 0.05 eV on a centre and 1 point on a share nine times in ten, but another choice of orbitals often changes a share by 10 to 60% of itself, and typically moves a centre by 0.1 eV, or by 0.3 for an early metal's d and 0.7 for a metal's p."}, "notes": ["Our DFT code projects the states on free atoms' orbitals, made orthogonal by Löwdin's method, and our own script averages over energy, so counts and shares are approximate.", "A shell's centre is the mean energy of the middle 80% of its filled states, over all its element's atoms, and its marks are the means around their 10% and 90% points. Its count includes its share of the bonds, so a formally empty shell has one too.", "Energies are from the valence-band top, and states are counted down to −12 eV. A shell may have gaps between its marks, so its centre is a mean and needn't be a level. Weight in a distant band can pull a mark far out, and the centre too.", "The shares of the highest filled and the lowest empty state are means over any states that are degenerate with them. Those within 0.3 eV can differ, since a flatter band nearby can outweigh that state.", "The rest of the states lies in shells that aren't named, such as most elements' outer s, or in no orbital, as between the atoms. Most metals' empty p shells aren't projected on, so their neighbours' counts and shares take in part of that weight.", "The remaining notes are on the crystal's structure and ground state.", "The gap in r²SCAN+rVV10 is typically 20 to 30% too narrow, by our tests."], "caution": "Some of these results are doubtful; see the notes after them.", "structure": {"cell": {"a": 4.912, "b": 5.221, "c": 6.661, "alpha": 88.79, "beta": 78.18, "gamma": 78.93}, "sites": [["Li", "1a", 0.0007, 0.0003, 0.0029], ["C", "1a", 0.3885, 0.2966, 0.741], ["C", "1a", 0.6463, 0.2141, 0.387], ["C", "1a", 0.7614, 0.5241, 0.6031], ["C", "1a", 0.8115, 0.4026, 0.4173], ["C", "1a", 0.9214, 0.7272, 0.6542], ["O", "1a", 0.1267, 0.7713, 0.5199], ["O", "1a", 0.1964, 0.2592, 0.8818], ["O", "1a", 0.3054, 0.7877, 0.1178], ["O", "1a", 0.6753, 0.0913, 0.2235], ["O", "1a", 0.8339, 0.8317, 0.8277], ["N", "1a", 0.4446, 0.1701, 0.5542], ["N", "1a", 0.5569, 0.4699, 0.7596], ["H", "1a", 0.232, 0.7457, 0.2608], ["H", "1a", 0.3216, 0.0331, 0.5415], ["H", "1a", 0.4466, 0.8915, 0.1306], ["H", "1a", 0.5104, 0.5739, 0.8962], ["H", "1a", 0.9727, 0.4434, 0.2906]], "relaxed_in": "r²SCAN+rVV10", "starting_structure": "a measured one from the Crystallography Open Database"}, "values": {"filled_shells": {"C 2p": {"electrons_per_atom": 2.1, "centre_eV": -5.44, "lower_mark_eV": -9.1, "upper_mark_eV": -1.1}, "O 2p": {"electrons_per_atom": 4.8, "centre_eV": -3.01, "lower_mark_eV": -6.8, "upper_mark_eV": -0.6}, "N 2p": {"electrons_per_atom": 3.6, "centre_eV": -5.69, "lower_mark_eV": -10.4, "upper_mark_eV": -0.8}, "H 1s": {"electrons_per_atom": 0.5, "centre_eV": -6.7, "lower_mark_eV": -9.2, "upper_mark_eV": -4.3}}, "shares_within_0.3_eV_of_the_valence_band_top_percent": {"C 2p": 42, "O 2p": 33, "N 2p": 23, "the rest": 1}, "shares_within_0.3_eV_of_the_conduction_band_bottom_percent": {"C 2p": 60, "O 2p": 23, "N 2p": 13, "the rest": 4}, "shares_of_the_highest_filled_state_percent": {"C 2p": 42, "O 2p": 34, "N 2p": 22, "the rest": 1}, "shares_of_the_lowest_empty_state_percent": {"C 2p": 59, "O 2p": 24, "N 2p": 11, "the rest": 6}}, "ground_state": {"method": "r²SCAN+rVV10", "program": "our DFT code", "energy_above_hull_meV_per_atom": 84, "magnetic_order": "none"}, "notes_on_the_results": {"notes": ["What a shell has below the lowest energy that is counted, as in the 2s bands of N, O and F, is left out, so its count can be short. That limit may run through a band here, so the marks and centres of N 2p may depend on it."]}, "run_times": {"this_property": ["Our DFT code, r²SCAN+rVV10 single point with density of states (18 atoms, 120 k-points, 1,188-point k-mesh for the density of states): 54 s on 16 vCPUs (AMD EPYC)."]}}